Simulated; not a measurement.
{"formula": "Y4PdAg2Al", "space_group": "R-3m", "property": "optical response and colour of a metal", "method": {"name": "r²SCAN", "program": "dft", "known_error": "In our tests on 21 metals, its reflectance near 633 nm missed the measured one by 4 percentage points in the median, but by 19 to 28 in copper, TiN and AuAl₂, and in an earlier test by 38 in VN."}, "notes": ["The spectrum is that of independent particles, without local fields or spin–orbit coupling. The free electrons' damping isn't calculated, but taken as 0.1 eV. The transitions between bands are smeared by 0.1 eV, and their lifetimes, which would smooth peaks and dips, are left out.", "A reflectance is a flat surface's at normal incidence, and the colour is that of its mirror reflection in daylight. They and ε are means over polarisations. The film is free-standing and has that mean ε, and the sunlight is AM1.5G. The sphere is far smaller than the wavelength, and a value for a range is a mean over photon energy.", "r²SCAN puts the filled d bands of Ag too high, so any transitions from them begin too low, in a true metal by some tenths of an eV.", "The lowest plasmon is taken as the first energy at which ε₁ rises through zero with an ε₂ under 2, or under 5 if that zero is sharp. The strongest peak of energy loss can lie far higher. Over 8 eV ε₁ often grazes zero, so the plasmon can be many eV wide, and another zero could have counted. Its energy hasn't been tested against measurement."], "values": {"unscreened_plasma_energy_of_free_electrons_eV": 3.86, "least_unscreened_plasma_energy_over_polarisations_eV": 3.5, "polarisation_of_plasmon_and_onset": "across c", "lowest_plasmon_eV": 11.82, "interband_onset_eV": null, "reflectance_percent": {"450 nm": 43, "550 nm": 42, "633 nm": 48, "650 nm": 49}, "permittivity_at_633_nm": {"ε1": -2.1, "ε2": 10}, "interband_ε2": {"0.5 eV": 64, "0.75 eV": 45, "1 eV": 29, "1.25 eV": 18, "1.5 eV": 12, "2 eV": 9.8, "3 eV": 9.3, "5 eV": 6.6}, "plasmonic_quality_−ε1/ε2_at_633_nm": 0.21, "colour_CIELAB": {"L*": 71, "a*": 3, "b*": 0, "C*": 3}, "sunlight_absorbed_by_an_opaque_piece_percent": 43, "daylight_through_a_10_nm_film_percent": 40, "width_of_hyperbolic_range_eV": 0.0, "absorption_of_a_small_sphere_in_water_um2_per_um3": {"400 to 700 nm": 23, "700 to 1350 nm": 8.2}, "mean_interband_ε2_from_800_to_2500_nm": 31}, "structure": {"cell": {"a": 5.079, "c": 24.925}, "sites": [["Y", "6c", 0, 0, 0.1202], ["Y", "6c", 0, 0, 0.3716], ["Pd", "3a", 0, 0, 0], ["Ag", "6c", 0, 0, 0.243], ["Al", "3b", 0, 0, 0.5]], "relaxed_in": "r²SCAN", "starting_structure": "a calculated one from the Alexandria database"}, "ground_state": {"method": "r²SCAN", "program": "dft", "energy_above_hull_meV_per_atom": 12, "magnetic_order": "none"}, "notes_on_the_results": {"notes": ["The free electrons' plasma energy is 3.86 eV (4.0 across c and 3.5 along c). The plasmon is given for light polarised across c, where the crystal conducts best. That polarisation's ε₁ first rises through zero at 2.19 eV, but with an ε₂ of 9.5 that is too damped to count as a plasmon. The lowest zero that is sharp, or has little loss, is the plasmon at 11.82 eV.", "For light polarised across c, the ε₂ of the transitions between bands is already over 1 at 0.3 eV, the lowest energy that is looked at, so no onset is given. A clear window, in which it stays under 1 just above the plasmon, is looked for only where the plasmon lies under 5 eV.", "At 633 nm, depending on the polarisation, it reflects 48% across c and 46% along c, a contrast of 2 points.", "The absorption of a small sphere of it in water has no strong, clear peak between 0.5 and 5 eV, but rises to 69 μm² per μm³ by 5 eV. The sphere's plasmon needs ε₁ near −3.5 and a small ε₂.", "From 2.81 eV to 3.27 eV, ε₁ is negative for one polarisation and positive for another, and that is the widest of several such stretches. But to count as hyperbolic it has to be larger in size than ε₂ in both, and no such range is 0.05 eV wide. Within that stretch it comes nearest at 3.00 eV, where ε is −0.35 + 9.3i across c and 1.2 + 9.4i along c."]}, "run_times": {"this_property": ["r²SCAN single point with independent-particle optics (8 atoms, 392 k-points, 131 bands, k·p interpolation between the k-points): 98 s on 4 vCPUs (AMD EPYC)."]}}